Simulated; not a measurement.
{"formula": "ScPd3Ga2", "space_group": "P-3m1", "property": "electric field gradients and quadrupole couplings", "method": {"name": "r²SCAN", "program": "our DFT code", "known_error": "In our tests on 74 crystals, 83 quadrupole couplings of various elements lay typically 10% from the measured ones, and within 25% four times in five, though small ones can be far off."}, "notes": ["The gradients are for atoms at rest. Vzz is the tensor's principal value of largest size. A coupling is the size of eQVzz/h, for the isotope's tabulated quadrupole moment Q (Stone, IAEA, INDC(NDS)-0833, 2021). A site's number counts its element's sites in the structure's order."], "caution": "Some of these results are doubtful; see the notes after them.", "structure": {"cell": {"a": 4.43, "c": 10.942}, "sites": [["Sc", "2d", "1/3", "2/3", 0.1712], ["Pd", "2c", 0, 0, 0.272], ["Pd", "2d", "1/3", "2/3", 0.4275], ["Pd", "2d", "1/3", "2/3", 0.922], ["Ga", "1a", 0, 0, 0], ["Ga", "1b", 0, 0, 0.5], ["Ga", "2d", "1/3", "2/3", 0.6734]], "relaxed_in": "r²SCAN", "starting_structure": "a calculated one from the Alexandria database"}, "values": {"sites": {"Sc": {"Vzz_1e21_V_per_m2": -0.64, "asymmetry": 0.0, "isotope": "45Sc", "quadrupole_coupling_size_MHz": 3.41, "highest_NQR_line_MHz": 0.731}, "Pd1": {"Vzz_1e21_V_per_m2": 1.26, "asymmetry": 0.0, "isotope": "105Pd", "quadrupole_coupling_size_MHz": 20.1, "highest_NQR_line_MHz": 6.04}, "Pd2": {"Vzz_1e21_V_per_m2": 4.24, "asymmetry": 0.0, "isotope": "105Pd", "quadrupole_coupling_size_MHz": 67.7, "highest_NQR_line_MHz": 20.3}, "Pd3": {"Vzz_1e21_V_per_m2": 1.13, "asymmetry": 0.0, "isotope": "105Pd", "quadrupole_coupling_size_MHz": 18.0, "highest_NQR_line_MHz": 5.41}, "Ga1": {"Vzz_1e21_V_per_m2": 5.43, "asymmetry": 0.0, "Vzz_axis": "along c (towards a neighbouring Pd)", "isotope": "69Ga", "quadrupole_coupling_size_MHz": 22.5, "highest_NQR_line_MHz": 11.2}, "Ga2": {"Vzz_1e21_V_per_m2": -3.38, "asymmetry": 0.0, "Vzz_axis": "along c (towards a neighbouring Pd)", "isotope": "69Ga", "quadrupole_coupling_size_MHz": 14.0, "highest_NQR_line_MHz": 6.99}, "Ga3": {"Vzz_1e21_V_per_m2": 1.16, "asymmetry": 0.0, "Vzz_axis": "along c (towards a neighbouring Pd)", "isotope": "69Ga", "quadrupole_coupling_size_MHz": 4.78, "highest_NQR_line_MHz": 2.39}}}, "ground_state": {"method": "r²SCAN", "program": "our DFT code", "energy_above_hull_meV_per_atom": 44, "magnetic_order": "none"}, "notes_on_the_results": {"notes": ["By Löwdin's projections, Ga1's p orbital along the axis of Vzz holds 0.81 electrons, and the two across it 0.90 each on average; Ga2's p orbital along the axis of Vzz holds 0.76 electrons, and the two across it 0.74 each on average; Ga3's p orbital along the axis of Vzz holds 0.80 electrons, and the two across it 0.81 each on average. These counts move charge from anions to cations, so they compare only between sites with like neighbours, and to about 0.03 electron. In our tests an imbalance of under 0.2 electron followed the gradient poorly.", "The gradient at Pd1, Pd2 and Pd3 is what is left of large parts that cancel. In our repeats of gradients over 0.3 × 10²¹ V/m² that passed our other checks, our DFT code's and VASP's sizes differed by over a quarter at 3 of 36 sites of Pd and 12 of 55 of Pt.", "At Sc, Pd1, Pd2 and Pd3, a coarser mesh of k-points may change the gradient by up to a quarter, or by 0.04 × 10²¹ V/m² where it is small.", "The remaining notes are on the crystal's structure and ground state.", "The crystal lies 44 meV per atom above another structure of this formula, one built by analogy with a form of YPd₃Ga₂, in space group P6_3/mmc."]}, "run_times": {"this_property": ["Our DFT code, r²SCAN single point with electric field gradients (12 atoms, 1,125 k-points): 12 s on 16 vCPUs (AMD EPYC).", "Our DFT code, r²SCAN single point with electric field gradients (12 atoms, 605 k-points): 29 s on 4 vCPUs (AMD EPYC).", "Our DFT code, r²SCAN single point (12 atoms, 605 k-points): 32 s on 4 vCPUs (AMD EPYC).", "Together these used 7.3 vCPU-minutes."]}}